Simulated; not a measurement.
{"what": "The passage of one Sr atom through monolayer 1H-MoSe₂ with two neighbouring empty Se columns.", "series": ["Metals through monolayer 1H-MoSe₂ with two neighbouring empty Se columns (the metal changes)", "Sr through openings in monolayer 1H-MoSe₂ (the opening changes)"], "method": "Plane-wave PAW DFT in our DFT code, with a smooth cutoff about 450 eV, Gaussian smearing of 0.01 eV, a dipole correction and a search for lower electronic states at each minimum and top. Structures, and every value that names no other method, are from r²SCAN+rVV10 on Γ alone, at its own lattice constant. The values of HSE06+rVV10, rev-vdW-DF2, RPBE are single points at those structures, and not their own minima or saddles. HSE06's rVV10 has our DFT code's own fitted damping. RPBE has no dispersion. Each value under energies includes the change that r²SCAN+rVV10 gave on a Γ-centred 3×3 k-mesh. The periodic cell is neutral, with one guest, and the sheet free-standing, with no substrate, metal film or field. Energies are static, with no zero-point or thermal terms, and with collinear spin and no spin–orbit coupling.", "search": "The learned potential PET-MAD-S 1.6 proposed the structures: it dropped the atom on up to ten spots of each face (or of one, where they're alike) and put it at 16 random places in the sheet, all within 3.1 Å of the defect's middle, and relaxed 14 ways through, of which 2 had their minima relaxed in DFT. The minima and tops given here were then relaxed in r²SCAN+rVV10, with every atom free and the cell fixed, the tops by a climbing elastic band. The atom was also dropped into the widest channel in r²SCAN+rVV10 itself. The path is the lowest over all those hops, which may be joined through copies by symmetry. Hops that looked far lower than the highest weren't climbed. No path was tried on which the atom stays behind in place of one of the sheet's, so a lower route may exist. The landings and the path were chosen on the coarser k-mesh. In choosing the deepest minimum, one more within 0.15 eV of the lowest was also compared on the finer one.", "lab_check": "The barriers are unchecked, as we found no measured one for a metal's passage through a known opening. Against related measurements, mostly on supported sheets or bulk crystals, r²SCAN+rVV10 missed two of our marks. Taking a top under the free atom's energy plus 0.3 eV as passable, it gave 4 of 5 reported outcomes (3 of them inferred with DFT's help), but not the only one that was blocked, Au at bilayer silica. For K on graphene it gave a binding 46% (0.46 eV) stronger, and a height just over 7% lower, than those on graphite, against marks of 25% and 7%. It met our marks on 6 bond lengths in graphene's holes (1.2% off on average; 4 are EXAFS fits of N-doped carbon powders) and on adatoms' sites and magnetism (5 of 6 right, but not Co's site).", "known_errors": "The search can miss a lower path or minimum. A second one, with other random starts and twice the effort, moved 5 of 58 random cases' barriers by over 0.1 eV: one down by 0.4 eV (53%), and four up by 8 to 14%. Another learned potential led DFT to a barrier over 0.1 eV lower in 2 of 27 (by 4 to 5%), and to such a deeper minimum in 1 of 28 (by 7% of its binding). Cells about twice as large moved 10 barriers by 0.05 eV on average (1.5% of their mean, but 45% of the smallest), and their binding energies by up to 7%, though the cases that depend most on the k-mesh weren't among them. In 4 cases VASP, on the same structures, differed by up to 0.02 eV in the barrier (at most 8%) and up to 0.13 eV in the binding energy (29% of that one).", "definitions": "A minimum counts if the guest has pulled none of the sheet's atoms from its place and lies within 3.9 Å of the defect's axis, or else only where no other was found. A landing is the lowest such one that an atom dropped from that side relaxed into, which can lie within the sheet, or at which the proposed paths stopped at over 2.2 Å from the middle on that side, if the way from there has the same top. A barrier is the path's top over that landing, so it leaves out the energy to get away again afterwards. The binding energy is the free atom's and the empty sheet's, less that of the deepest minimum that counts, which needn't lie on the path. A height is over the sheet's middle plane, as that lies about the atom. The solid metal is fcc Sr.", "empty_sheet": {"cell": "Mo27Se50", "unstrained_lattice_constant_A": 3.304, "faces_are_alike": true, "widest_straight_channel_radius_to_the_nuclei_A": 2.0, "cell_moment_muB": {"r²SCAN+rVV10": 0.0, "HSE06+rVV10": 0.0, "rev-vdW-DF2": 0.0, "RPBE": 0.0}, "highest_filled_and_lowest_empty_level_from_the_upper_vacuum_eV": {"r²SCAN+rVV10": [-5.41, -4.77], "HSE06+rVV10": [-5.7, -4.52]}, "about": "This is the lowest form that was found from starts near the plain cut. One whose atoms have hopped to other sites could be lower.", "largest_move_as_the_opening_relaxed_A": 1.86}, "free_atom_moment_muB": {"r²SCAN+rVV10": 0.0, "HSE06+rVV10": 0.0, "rev-vdW-DF2": 0.0, "RPBE": 0.0}, "outcome": "In r²SCAN+rVV10 the opening holds the atom 2.9 eV more tightly than the perfect sheet does, so getting away costs more than passing.", "energies": {"barrier_from_above_eV": {"r²SCAN+rVV10": 0.94, "HSE06+rVV10": 0.42, "rev-vdW-DF2": 0.88, "RPBE": 1.19}, "binding_energy_eV": {"r²SCAN+rVV10": 4.37, "HSE06+rVV10": 4.45, "rev-vdW-DF2": 3.48, "RPBE": 2.9}, "top_over_the_free_atom_eV": {"r²SCAN+rVV10": -3.43, "HSE06+rVV10": -4.03, "rev-vdW-DF2": -2.6, "RPBE": -1.72}, "deepest_minimum_over_the_solid_metal_eV": {"r²SCAN+rVV10": -2.39}, "top_over_the_solid_metal_eV": {"r²SCAN+rVV10": -1.45}, "deepest_minimum_over_an_adatom_on_the_perfect_sheet_eV": {"r²SCAN+rVV10": -2.91, "HSE06+rVV10": -3.14, "rev-vdW-DF2": -2.48, "RPBE": -2.49}, "top_over_an_adatom_on_the_perfect_sheet_eV": {"r²SCAN+rVV10": -1.97, "HSE06+rVV10": -2.72, "rev-vdW-DF2": -1.6, "RPBE": -1.31}}, "agreement": {"barrier_from_above": "The 4 functionals span 0.77 eV (82% of r²SCAN+rVV10's value), and agree on the sign.", "binding_energy": "The 4 functionals span 1.55 eV (35% of r²SCAN+rVV10's value), and agree on the sign.", "top_over_the_free_atom": "The 4 functionals span 2.31 eV (67% of r²SCAN+rVV10's value), and agree on the sign."}, "rates": {"about": "log₁₀ of the passages a second of an atom at the upper landing, by Arrhenius's law with an assumed, and not calculated, attempt frequency of 10¹³ per second. It leaves out getting away on the far side, and the atom's leaving by easier ways.", "at_100_C": {"r²SCAN+rVV10": 0.3, "HSE06+rVV10": 7.3, "rev-vdW-DF2": 1.1, "RPBE": -3.1, "spread_in_decades": 10.4}, "at_400_C": {"r²SCAN+rVV10": 6.0, "HSE06+rVV10": 9.9, "rev-vdW-DF2": 6.4, "RPBE": 4.1, "spread_in_decades": 5.8}}, "landing_from_above": {"height_A": 2.63, "nearest_neighbours_A": {"Se": [2.92, 3.04, 3.07, 3.26, 3.33], "Mo": [3.18]}, "guest_hirshfeld_moment_muB": 0.16, "guest_bader_charge_e": 1.5, "largest_move_of_a_sheet_atom_A": 0.34, "cell_moment_muB": {"r²SCAN+rVV10": 2.0, "HSE06+rVV10": 2.0, "rev-vdW-DF2": 2.0, "RPBE": 2.0}, "highest_filled_and_lowest_empty_level_from_the_upper_vacuum_eV": {"r²SCAN+rVV10": [-4.47, -4.11], "HSE06+rVV10": [-4.79, -3.98]}}, "top_of_the_path": {"height_A": 0.61, "nearest_neighbours_A": {"Mo": [2.97, 3.08, 3.12, 3.59], "Se": [3.07, 3.09, 3.25, 3.25]}, "guest_hirshfeld_moment_muB": 0.11, "guest_bader_charge_e": 1.41, "sheet_bonds_made": ["Mo–Se from 4.17 to 2.65 Å", "Mo–Se from 4.17 to 2.66 Å"], "largest_move_of_a_sheet_atom_A": 1.56, "cell_moment_muB": {"r²SCAN+rVV10": 2.0, "HSE06+rVV10": 2.0, "rev-vdW-DF2": 2.0, "RPBE": 2.0}, "highest_filled_and_lowest_empty_level_from_the_upper_vacuum_eV": {"r²SCAN+rVV10": [-5.17, -4.72], "HSE06+rVV10": [-5.53, -4.62]}, "energy_of_bending_the_sheet_alone_eV": 1.08}, "path": {"about": "From above to below, in r²SCAN+rVV10, without the finer mesh. Energies count from the landing from above, and the images' include the smearing's entropy.", "steps": [{"minimum_eV": 0.0, "height_A": 2.63, "nearest_neighbours_A": {"Se": [2.92, 3.04, 3.07, 3.26, 3.33], "Mo": [3.18]}}, {"hop": "a copy of another by symmetry", "top_eV": 0.92, "images_height_A": [2.63, 2.31, 2.13, 1.42, 0.61, 0.0], "images_eV": [0.0, 0.4, 0.61, 0.77, 0.92, 0.9], "images_cell_moment_muB": [2.0, 2.0, 2.0, 2.0, 2.0, 2.0]}, {"minimum_eV": 0.9, "height_A": -0.0, "nearest_neighbours_A": {"Mo": [2.92, 3.01, 3.09, 3.5], "Se": [3.25, 3.25, 3.27, 3.27]}}, {"hop": "climbed", "top_eV": 0.92, "images_height_A": [-0.0, -0.61, -1.42, -2.13, -2.31, -2.63], "images_eV": [0.9, 0.92, 0.77, 0.61, 0.4, 0.0], "images_cell_moment_muB": [2.0, 2.0, 2.0, 2.0, 2.0, 2.0]}, {"minimum_eV": 0.0, "height_A": -2.63, "nearest_neighbours_A": {"Se": [2.92, 3.04, 3.07, 3.26, 3.33], "Mo": [3.18]}}], "crosses_this_far_from_the_axis_A": 3.5, "higher_paths_tops_eV": [1.39]}, "structures": {"about": "Cartesian positions in Å, from r²SCAN+rVV10, of the guest and of 24 of the sheet's atoms about its way.", "cell": [[14.866, 8.583, 0.0], [-14.866, 8.583, 0.0], [0.0, 0.0, 17.0]], "empty": ["Mo 4.09 -3.28 0.00", "Mo 2.14 -0.85 0.00", "Se 3.93 -1.35 1.68", "Se 3.93 -1.35 -1.68", "Mo 5.65 -0.39 0.00", "Mo -0.38 -0.86 0.00", "Mo -2.23 2.57 0.00", "Se -2.41 4.35 1.70", "Se -2.41 4.35 -1.70", "Mo 0.11 2.32 0.00", "Se 0.83 0.56 1.72", "Se 0.83 0.56 -1.72", "Mo -0.78 5.26 0.00", "Se 0.81 4.11 1.64", "Se 0.81 4.11 -1.64", "Mo 4.16 2.47 0.00", "Se 5.73 1.48 1.66", "Se 5.73 1.48 -1.66", "Mo 2.55 5.16 0.00", "Se 4.18 4.30 1.67", "Se 4.18 4.30 -1.67", "Mo 0.88 -3.24 0.00", "Se -2.21 -1.35 1.67", "Se -2.21 -1.35 -1.67"], "landing_from_above": ["Sr 2.98 1.79 2.65", "Mo 4.06 -3.23 0.03", "Mo 2.02 -0.83 0.05", "Se 3.91 -1.27 1.71", "Se 3.88 -1.27 -1.61", "Mo 5.69 -0.39 0.01", "Mo -0.49 -0.91 -0.02", "Mo -2.24 2.56 0.02", "Se -2.42 4.34 1.72", "Se -2.39 4.34 -1.68", "Mo 0.08 2.27 0.06", "Se 0.53 0.43 1.82", "Se 0.74 0.53 -1.69", "Mo -0.76 5.23 0.04", "Se 0.86 4.07 1.69", "Se 0.84 4.06 -1.58", "Mo 4.45 2.59 -0.05", "Se 5.88 1.46 1.70", "Se 5.86 1.44 -1.73", "Mo 2.55 5.17 0.01", "Se 4.22 4.40 1.70", "Se 4.19 4.39 -1.74", "Mo 0.84 -3.24 0.00", "Se -2.31 -1.42 1.65", "Se -2.27 -1.40 -1.72"], "top_of_the_path": ["Sr 2.96 1.86 0.65", "Mo 4.08 -3.25 0.01", "Mo 1.94 -1.02 0.03", "Se 3.90 -1.30 1.67", "Se 3.89 -1.28 -1.61", "Mo 5.79 -0.53 0.02", "Mo -0.66 -0.89 -0.02", "Mo -2.32 2.51 0.00", "Se -2.42 4.29 1.72", "Se -2.39 4.30 -1.71", "Mo -0.04 2.20 0.04", "Se 0.53 0.37 1.80", "Se 0.69 0.46 -1.69", "Mo -0.80 5.21 0.02", "Se 0.80 4.06 1.67", "Se 0.82 4.03 -1.56", "Mo 5.54 3.18 0.02", "Se 5.98 1.35 1.71", "Se 5.92 1.35 -1.65", "Mo 2.42 5.36 0.04", "Se 4.15 4.51 1.71", "Se 4.08 4.41 -1.61", "Mo 0.90 -3.24 -0.02", "Se -2.42 -1.44 1.67", "Se -2.39 -1.43 -1.73"]}, "run_times": ["relaxation with r²SCAN+rVV10 in our DFT code (3 atoms): 7 s on 8 vCPUs (AMD EPYC).", "starting structures, relaxed by the learned potential PET-MAD-S 1.6 (77 atoms): 75 s on 4 vCPUs (AMD EPYC).", "r²SCAN+rVV10 relaxations in our DFT code, with searches for lower electronic states, 30 runs (77 to 78 atoms): 185 to 1,578 s each on 16 vCPUs (AMD EPYC, AMD EPYC 9755, Intel Xeon).", "a search for resting places and paths, by the learned potential PET-MAD-S 1.6 (78 atoms): 950 s on 8 vCPUs (AMD EPYC).", "r²SCAN+rVV10 climbing elastic band in our DFT code, with a search for lower electronic states at its top, 7 runs (78 atoms): 1,424 to 4,223 s each on 16 vCPUs (AMD EPYC 9755, Intel Xeon).", "single points in our DFT code, with searches for lower electronic states, by r²SCAN+rVV10, rev-vdW-DF2, RPBE, 5 runs (1 to 78 atoms): 79 to 1,841 s each on 16 vCPUs (AMD EPYC, AMD EPYC 9755, Intel Xeon).", "HSE06+rVV10 single point in our DFT code, started from r²SCAN+rVV10's, with searches for lower electronic states, 2 runs (78 atoms): 48 to 67 s each on one H100.", "single points in our DFT code, with searches for lower electronic states, by r²SCAN+rVV10 (77 atoms): 409 s on 16 vCPUs (Intel Xeon).", "HSE06+rVV10 single point in our DFT code, started from r²SCAN+rVV10's, with searches for lower electronic states, 2 runs (1 to 77 atoms): 13 to 102 s each on one H200.", "r²SCAN+rVV10 relaxation of the solid metal in our DFT code (1 atoms): 110 s on 8 vCPUs (AMD EPYC)."]}